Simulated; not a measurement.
{"formula": "HgCrBr3", "space_group": "R-3", "property": "relaxed structure and formation energy", "method": {"name": "r²SCAN+U+rVV10 (U = 1 eV on Cr)", "program": "our DFT code", "known_error": "On oxides and halides with a U in our tests, it missed measured formation enthalpies by 0.03 eV per atom and volumes by 2% on average. Its competing phases and elements may have used any of our builds. Put on one zero, their energies agreed within 0.13 meV per atom in nine of ten, but about one magnetic run in fifty ended in another state."}, "notes": ["A learned potential took the relaxation's first steps, and DFT finished it. No distortion of lower symmetry was looked for, except any that an order of spins or orbitals brings, so the crystal may be unstable against one.", "The values with spin–orbit coupling rest on a further run, with no atom moved and the spins started along c. All the others leave it out. In our tests on six compounds, our DFT code and VASP differed by 0.01 eV per atom on average in the coupling's effect on the formation energy.", "The hull is built from a list of measured and predicted phases of these elements, in the same method. Most of those were relaxed by a learned potential and then loosely by DFT, which in a few left the potential's cell as it was.", "The energies of the metals with a U, and of O₂, F₂ and Cl₂, each have a shift that is fitted to measured formation enthalpies.", "The formation energy is relative to solid Hg, Cr's fitted energy and solid Br₂.", "Our list of phases has no other structure of this formula, so none was compared.", "In our tests on five chlorides and bromides, the gap in r²SCAN with a U was up to 1.5 eV too narrow.", "r²SCAN+U+rVV10 can choose the wrong magnetic order, or give one to a crystal that really has none."], "caution": "Some of these results are doubtful; see the notes after them.", "values": {"formation_energy_eV_per_atom": -0.715, "energy_above_hull_meV_per_atom": 82, "band_gap_eV": 0.45, "gap_is_direct": false, "least_direct_gap_eV": 0.52, "density_g_per_cm3": 5.32, "volume_Å3_per_atom": 30.75, "magnetic_order": "ferromagnetic", "kind_of_order_is_decided_in_this_method": false, "net_moment_μB_per_formula_unit": 3.0, "formation_energy_with_spin_orbit_eV_per_atom": -0.695, "band_gap_with_spin_orbit_eV": 0.46, "dimensions_of_bonding": 2, "is_polar": false, "nearest_neighbours_Å": {"Cr–Br": 2.51, "Hg–Hg": 3.64}, "neighbours": {"Hg": "3 Hg at 3.64 Å", "Cr": "6 Br at 2.51 Å [CrBr₆ octahedron, angles 87 to 93°]", "Br": "2 Cr at 2.51 Å (93° apart)"}, "shortest_distances_of_other_pairs_Å": {"Cr–Cr": 3.64}, "lowest_mixture_of_other_formulas": [{"formula": "CrBr3", "space_group": "R-3", "share_of_atoms": 0.8, "formation_energy_eV_per_atom": -0.996, "structure_is_from": "the Materials Project"}, {"formula": "Hg", "share_of_atoms": 0.2}], "energy_above_that_mixture_meV_per_atom": 82}, "structure": {"cell": {"a": 6.308, "c": 26.771}, "sites": [["Hg", "6c", 0, 0, 0.1638], ["Cr", "6c", 0, 0, 0.333], ["Br", "18f", 0.0012, 0.3515, 0.0541]], "relaxed_in": "r²SCAN+U+rVV10 (U = 1 eV on Cr)", "before_relaxation": {"source": "a calculated one from the Alexandria database", "space_group": "R-3", "cell": {"a": 6.426, "c": 29.55}, "sites": [["Hg", "6c", 0, 0, 0.1634], ["Cr", "6c", 0, 0, 0.3333], ["Br", "18f", 0.0002, 0.3579, 0.0487]]}}, "notes_on_the_results": {"notes": ["Another state ties with parallel spins, which are shown by convention.", "Through its 6 Br, Cr shares edges with 3 Cr. That count leaves out Hg.", "The strongest bonds, judged by their lengths, form layers and single Hg atoms, and the shortest contact between those is Hg–Hg at 3.64 Å. That joins two of one kind of part, and not parts of different kinds.", "The magnetic order is undecided, since the lowest states are too close to rank with confidence.", "The gap depends on the order: in r²SCAN+U+rVV10 and on the same k-points, another state, with opposed spins and no net moment, has a gap that is 0.05 eV wider.", "Occupations of the d shells' natural orbitals, out of 1 for each spin, with U = 1 eV on Cr: Cr, majority 0.99 × 3, 0.44 × 2 and minority 0.25 × 2, 0.07 × 3.", "The electrons with a U may settle in several states, and this is the lowest that a search found in this cell.", "The band gap is indirect, from Γ to a point near k = (0.2, 0.19, 0.24). Both edges of the gap belong to the majority spin. The least direct gap within one spin lies at the zone-boundary point k = (0, 0, 1.5). Here k is in the reciprocal axes of the conventional cell."]}, "run_times": {"relaxation_and_ground_state": ["The learned potential PET-OMat, first guess at the structure, which DFT may not use (10 atoms): 8 s on 4 vCPUs (AMD EPYC).", "Our DFT code, r²SCAN+U+rVV10 single point, 10 runs (10 atoms): from 11 s to 51 s (both of those: 25 k-points, spin-polarised, light settings) on 4 vCPUs (Intel Xeon), summing to 4.3 min.", "Our DFT code, r²SCAN+U+rVV10 single point, 18 runs (spin-polarised): from 5 s (10 atoms, 128 k-points, light settings) to 52 s (40 atoms, 32 k-points, light settings) on 16 vCPUs, summing to 5.1 min.", "Our DFT code, r²SCAN+U+rVV10 relaxation, 4 runs (spin-polarised): from 8 s (10 atoms, 81 k-points, 2 steps) to 25 s (20 atoms, 98 k-points, 2 steps) on 16 vCPUs (Intel Xeon), summing to 66 s.", "Our DFT code, r²SCAN+U+rVV10 search for the lowest filling of the orbitals (10 atoms, 16 k-points, spin-polarised, light settings): 33 s on 4 vCPUs (Intel Xeon).", "Our DFT code, r²SCAN+U+rVV10 single point with band energies, 4 runs (10 atoms, spin-polarised): from 13 s (196 k-points, bands at 26 k-points) to 35 s (196 k-points, bands at 70 k-points) on 16 vCPUs (Intel Xeon), summing to 83 s.", "Our DFT code, r²SCAN+U+rVV10+SOC single point with band energies (10 atoms, 49 k-points, bands at 10 k-points): 13 s on 16 vCPUs (Intel Xeon).", "Together these used 2.4 vCPU-hours."]}}